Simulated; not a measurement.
{"formula": "Ti4Ni2O", "space_group": "Fd-3m", "property": "the elastic constants, and the bulk, shear and Young's moduli", "method": {"name": "small strains, starting from the crystal as relaxed in r²SCAN+D4", "program": "our DFT code", "run_in": "r²SCAN+D4", "as_run": ["Our DFT code strained the relaxed crystal, in r²SCAN+D4."], "in_general": "The cell is strained slightly along each independent direction, its atoms are relaxed, and the elastic constants are read from the stresses, in the ground state's own method and magnetic order. The moduli are Hill's means for a dense polycrystal at 0 K. They say how a perfect crystal gives at first, and nothing of when it yields or breaks. Our DFT code, VASP or ABINIT gives the forces and stresses, and our own scripts fit the constants to them. Outside our DFT code they also relax the atoms, and they correct VASP's stress for its cutoff."}, "notes": ["Our DFT code strained the relaxed crystal, in r²SCAN+D4."], "structure": {"origin_choice": 2, "cell": {"a": 11.254}, "sites": [["Ti", "16c", 0, 0, 0], ["Ti", "48f", 0.442, 0.125, 0.125], ["Ni", "32e", 0.2076, 0.2076, 0.2076], ["O", "16d", 0.5, 0.5, 0.5]], "relaxed_in": "r²SCAN+D4", "starting_structure": "a measured one from the Crystallography Open Database"}, "values": {"bulk_modulus_in_GPa": 175, "shear_modulus_in_GPa": 102, "Young's_modulus_in_GPa": 255}, "notes_on_the_results": {"notes": ["Elastic constants in GPa (atoms relaxed under strains of about 2%): C₁₁ = 307, C₁₂ = 109, C₄₄ = 103.", "A polycrystal, by Hill's mean: bulk modulus 175 GPa, shear modulus 102 GPa, Young's modulus 255 GPa, Poisson's ratio 0.26.", "A scan of these strained cells with the program dftd4 found no sharp step in D4."]}, "run_times": {"this_calculation": ["Our DFT code, r²SCAN+D4 relaxation in a fixed cell for the elastic constants, with its SCF unconverged (28 atoms, 9×9×9 k-mesh, spin-polarised): 12 min on 16 vCPUs (AMD EPYC).", "Our DFT code, r²SCAN+D4 relaxation in a fixed cell for the elastic constants, 3 runs (28 atoms, 9×9×9 k-mesh, spin-polarised): from 3.8 min (3 steps) to 22 min (4 steps) on 16 vCPUs (Intel Xeon), summing to 40 min.", "dftd4, D4 dispersion coefficients under strain (28 atoms): 1 s on 4 vCPUs (AMD EPYC).", "Together these used 14 vCPU-hours."]}}